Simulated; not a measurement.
{"formula": "Rb2CePuS4", "space_group": "P2/m", "property": "a calculation that gave no result", "of": {"calculation": "an absorption spectrum", "settings": {"gap": "HSE06", "wavelength": 589, "thickness": 500}}, "method": {"name": "an absorption spectrum, for the crystal as relaxed in r²SCAN+rVV10", "program": "dft"}, "notes": ["The remaining notes are on the crystal's structure and ground state.", "r²SCAN leaves the 4f electron of trivalent Ce at the Fermi level, which can make an insulator a metal. A partly filled 4f shell has several states in r²SCAN, and a calculation can end in one that is up to 0.1 eV per atom above the lowest.", "A partly filled 5f shell has several states in r²SCAN, and a calculation can end in one that is up to 0.1 eV per atom above the lowest, with another gap and another ranking of the magnetic orders.", "Beside the open 4f shell of trivalent Ce, Eu or Yb, the gap in r²SCAN+rVV10 usually opens at the 4f levels, and was 4 to 8 times too narrow in our tests on five oxides.", "r²SCAN+rVV10 can choose the wrong magnetic order, or give one to a crystal that really has none."], "caution": "The crystal's structure or ground state is in some doubt; see the notes after the results.", "structure": {"cell": {"a": 7.302, "b": 4.195, "c": 7.96, "beta": 107.8}, "sites": [["Rb", "1a", 0, 0, 0], ["Rb", "1e", 0.5, 0.5, 0], ["Ce", "1f", 0, 0.5, 0.5], ["Pu", "1g", 0.5, 0, 0.5], ["S", "2m", 0.2364, 0, 0.6986], ["S", "2n", 0.272, 0.5, 0.3043]], "relaxed_in": "r²SCAN+rVV10", "starting_structure": "a calculated one from the Alexandria database"}, "ground_state": {"method": "r²SCAN+rVV10", "program": "dft", "energy_above_hull_meV_per_atom": 0, "magnetic_order": "ferrimagnetic", "kind_of_order_is_decided_in_this_method": false}, "notes_on_the_results": {"notes": ["It stopped with an error.", "The remaining notes are on the crystal's structure and ground state.", "The ground state's moments on plutonium are the spins alone, without the orbital moments that spin–orbit coupling brings. The real moments on plutonium, and their order, may be quite different, or they may vanish.", "The magnetic order is undecided, since the states that were compared may fill their orbitals differently.", "An earlier run with moments ended about 23 meV per atom below the ground state that is given, in a state of the electrons that the final runs didn't find again. So the crystal's energy is probably too high by about that, and the differences between its magnetic orders are in doubt."]}, "run_times": {"this_calculation": ["r²SCAN+rVV10 single point with independent-particle optics, stopped by an error (8 atoms, 384 k-points, 66 empty bands, spin-polarised): 6.5 min on 16 vCPUs (AMD EPYC).", "r²SCAN+rVV10 single point with independent-particle optics (8 atoms, 384 k-points, 1 k-point for the optics, 38 empty bands, spin-polarised): 90 s on 16 vCPUs (AMD EPYC).", "Together these used 2.1 vCPU-hours."]}}